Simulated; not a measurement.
{"formula": "C4H6Mn2O6", "space_group": "P2_1/c", "property": "magnetic ordering temperature, exchange couplings and magnons", "method": {"name": "r²SCAN+U+rVV10 (U = 1.7 eV on Mn) fit to collinear orders' energies, with a classical Monte Carlo", "program": "The DFT code and UppASD 6.0.2", "known_error": "On oxides and fluorides with a U it was mostly too low, and came within a quarter of the measured ordering temperature for 7 of 9 in our first test but only 1 of 11 in a second, where it gave 0.1 to 2 times the measured one, and it was far too high for a ferromagnetic iodide."}, "notes": ["These values belong to the calculated collinear order, which may well not be the real one, and another order would have others.", "The couplings are from the energies of collinear orders, with the relaxed crystal held. 16 runs were made, in cells of up to 72 atoms. The k-meshes have 16 to 36 points.", "The Curie–Weiss temperature is much rougher than an ordering temperature, and can have the wrong sign where couplings compete.", "A coupling's neighbours are the number of such pairs that an atom of its first site has, on average.", "With the same couplings, quantum spins S would have mean-field and Curie–Weiss temperatures (S + 1)/S times as large as these classical ones.", "With a U the couplings and magnons may still be too strong. Classical spins order too low, which can hide that in the temperature.", "The remaining notes are on the crystal's structure and ground state.", "In our tests on oxides of divalent Mn or Ni, the gap in r²SCAN with a U was mostly too narrow, by up to 1.8 eV.", "r²SCAN+U+rVV10 can choose the wrong magnetic order, or give one to a crystal that really has none."], "caution": "Some of these results are doubtful; see the notes after them.", "structure": {"cell": {"a": 7.911, "b": 7.407, "c": 5.836, "beta": 92.06}, "sites": [["Mn", "4e", 0.0267, 0.1017, 0.2571], ["H", "4e", 0.194, 0.6851, 0.9247], ["H", "4e", 0.4357, 0.6917, 0.55], ["H", "4e", 0.4926, 0.5297, 0.7585], ["C", "4e", 0.3009, 0.1414, 0.9113], ["C", "4e", 0.4816, 0.0762, 0.9154], ["O", "4e", 0.0746, 0.6596, 0.9097], ["O", "4e", 0.1842, 0.0263, 0.9448], ["O", "4e", 0.2736, 0.1945, 0.3725]], "relaxed_in": "r²SCAN+U+rVV10 (U = 1.7 eV on Mn)", "starting_structure": "a measured one from the Crystallography Open Database"}, "values": {"neel_temperature_K": 34, "mean_field_temperature_K": 81, "curie_weiss_temperature_K": -74, "model_keeps_the_order": true, "magnon_bandwidth_meV": 8.8, "fastest_magnon_speed_km_per_s": 3.3, "mean_spins_with_what_they_induce_μB": {"Mn": 5.0}, "chief_couplings": [{"pair": "Mn–Mn", "distance_Å": 3.25, "neighbours": 1, "spins": "parallel", "J_meV": 1.01}, {"pair": "Mn–Mn", "distance_Å": 3.37, "neighbours": 1, "spins": "parallel", "J_meV": -0.21}, {"pair": "Mn–Mn", "distance_Å": 3.65, "neighbours": 2, "spins": "opposed", "J_meV": -5.18}, {"pair": "Mn–Mn", "distance_Å": 3.73, "neighbours": 2, "spins": "opposed", "J_meV": -4.84}]}, "ground_state": {"method": "r²SCAN+U+rVV10", "program": "dft", "energy_above_hull_meV_per_atom": 76, "magnetic_order": "antiferromagnetic"}, "notes_on_the_results": {"notes": ["They are fitted to E = −Σ J e·e over pairs of unit vectors, so a positive J favours parallel spins. There are 8 couplings, out to 7.9 Å, which take in those of longer bonds. Of the couplings, 4 are too small to tell from none, and taken as none. The fit has no separate term for 4 bonds within that reach. The fit misses the energies by 0.03 meV per spin, where those energies span 20 meV per spin.", "All of one atom's couplings add up to: Mn +20.8 meV. In such a sum each counts as positive where it favours this order. In the model, parallel spins lie 20 meV per spin above this order, with the structure held.", "In the model this order is stable against every small turn, so no spiral, canting or other order lies lower.", "In one direction its order has next to no stiffness, since its layers or chains are hardly coupled or since couplings cancel, and a lone layer or chain of such spins never quite orders. So the Monte Carlo's figure is only an estimate: the temperature at which the order spreads across the finite sample that was simulated, or across one of its layers. Whether and where the real crystal orders would depend on its anisotropy and on quantum fluctuations, which are left out.", "The magnons are from linear spin-wave theory without anisotropy. The long waves' speed in the slowest direction couldn't be settled."]}, "run_times": {"this_property": ["r²SCAN+U+rVV10 single point, 16 runs (spin-polarised): from 12 s (36 atoms, 36 k-points) to 29 s (72 atoms, 16 k-points) on 16 vCPUs, summing to 5.2 min.", "UppASD, classical Heisenberg Monte Carlo temperature scan with the model's ground state and spin waves (4 spins and 12 couplings per cell, supercells of some thousands of spins): 46 s on 16 vCPUs (AMD EPYC).", "Together these used 95 vCPU-minutes."]}}